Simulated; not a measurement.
{"material": "amorphous La₆₂Hf₃₁Si₇ oxide", "family": "amorphous high-κ oxides", "design": {"base": "La", "second": "Hf", "second_percent": 31, "third": "Si", "third_percent": 7, "fourth": null, "fourth_percent": 0, "nitrogen": 0}, "nominal_atomic_percent": {"Hf": 11.52, "La": 23.05, "O": 62.83, "Si": 2.6}, "method": "One cell of this glass, which learned potentials quenched from the melt and DFT then relaxed. One cell's values scatter about the glass's. Springs kept the hot anions from pairing. So fast a quench leaves more disorder than a real glass has, and the composition may really crystallise or unmix. VASP then calculated the cells in r²SCAN+rVV10 at one k-point, without spin. A cell counts as relaxed if no force is over 0.15 eV/Å. A learned potential proposes how the ions follow a strain or a field, and directions in which it slides are pinned. That can leave one cell's modulus a fifth too high. The moduli are Voigt's averages, an upper bound. Neighbours are counted within 1.32 times the cation's usual distance to its three nearest anions, and their means are over the cations. The mean bond length averages each kind of bond's median. The formation energy is from the elements' crystals and molecules, whose runs had their own cutoff and k-meshes, with no correction. The electrons' responses are plain r²SCAN's. The spectrum is of independent electrons on a finer mesh, with the empty bands raised by HSE06's shift. Tauc's line is fitted where α is 30,000 to 200,000 per cm, and no gap is given where it ends well below the cells' lowest transitions. The index is at 633 nm, from ε∞ in a finite field, with that spectrum's dispersion.", "check_against_measurements": {"summary": "Against measurements on dense films and bulk glasses of oxides and oxynitrides, this method's mean error, and its root-mean-square error in a change, were: density 1% low and 5% (45 cases); Young's modulus 18% low and 21% (29 cases); index 1% high and 3% (34 cases); dielectric constant κ 3% low and 37% (76 cases); Tauc gap 13% low and 23% (31 cases, and 1 with no value). Over amorphous materials of all sorts, they were 1% high and 2% for 50 bond lengths, and 1% high and 13% for 53 coordination numbers. No formation energy or thermal conductivity was compared.", "properties": {"density": {"bar": "met", "least_change_taken_as_resolved": "12%"}, "Young's modulus": {"bar": "missed, with an error in a change of 21% (23% among films), against a bar of 11% and 64% for predicting no change", "least_change_taken_as_resolved": "26%"}, "refractive index": {"bar": "missed, with an error in a change of 4.1% among films, against a bar of 3.5% and 19% for predicting no change", "least_change_taken_as_resolved": "7%"}, "dielectric constant κ": {"bar": "missed, with an error in a change of 37% (45% among films), against a bar of 15% and 90% for predicting no change", "least_change_taken_as_resolved": "57%"}, "Tauc gap": {"bar": "missed, with an error in a change of 23%, against a bar of 9% and 39% for predicting no change", "least_change_taken_as_resolved": "26%"}, "mean bond length": {"bar": "missed, with an error in a change of 2.7% among films, against a bar of 2% and 22% for predicting no change", "least_change_taken_as_resolved": "4%"}, "mean coordination number": {"bar": "missed, with an error in a change of 13% (15% among films), against a bar of 10% and 69% for predicting no change", "least_change_taken_as_resolved": "17%"}}}, "known_limit": "In the comparison with measurements, five of nine films with much La or Zr had a calculated κ of 1.6 to 1.8 times the measured one, though two of LaLuO₃ had a third too little. So a rise in κ that comes from adding either may not be real.", "atoms_in_the_cell": {"Hf": 12, "La": 24, "O": 64, "Si": 2}, "density_g_per_cm3": 7.047, "youngs_modulus_gpa": 78.731, "mean_coordination": 6.5, "mean_bond_length_angstrom": 2.356, "formation_energy_ev_per_atom": -3.719, "static_dielectric_constant": 23.268, "refractive_index": 2.048, "tauc_gap_ev": 5.191, "bulk_modulus_gpa": 98.895, "shear_modulus_gpa": 28.79, "electronic_dielectric_constant": 4.072, "hse06_gap_between_levels_at_gamma_ev": 5.039, "failures": [], "structure_from_the_learned_potential": {"cubic_cell_side_angstrom": 11.613, "positions_angstrom": {"Hf": [[3.545, 8.82, 4.727], [6.908, 4.298, 3.463], [0.758, 10.576, 11.174], [10.136, 1.91, 0.138], [6.433, 7.04, 5.286], [7.662, 4.301, 11.303], [4.466, 4.596, 0.524], [10.131, 7.112, 0.048], [9.578, 3.101, 5.911], [5.574, 9.641, 7.311], [4.542, 10.591, 10.797], [6.409, 10.162, 3.775]], "La": [[9.188, 5.506, 7.871], [1.443, 3.427, 6.885], [8.598, 10.63, 6.642], [6.669, 1.384, 9.123], [6.054, 1.545, 1.374], [2.795, 0.217, 2.488], [10.602, 4.532, 2.787], [9.486, 0.8, 3.399], [2.632, 2.06, 10.925], [0.393, 10.077, 5.203], [0.579, 4.975, 10.207], [8.569, 10.465, 11.152], [2.759, 11.551, 7.86], [3.167, 7.41, 10.64], [1.469, 7.135, 2.392], [11.454, 8.513, 8.636], [5.514, 1.233, 5.428], [6.027, 7.44, 1.6], [10.868, 0.925, 8.457], [3.487, 4.483, 3.886], [2.924, 6.77, 7.099], [6.652, 7.311, 9.639], [9.252, 8.156, 3.632], [5.671, 4.534, 7.491]], "O": [[4.268, 9.715, 8.779], [5.768, 3.167, 11.115], [1.141, 0.851, 6.172], [11.607, 7.577, 4.532], [8.722, 3.296, 4.065], [0.473, 0.425, 3.674], [1.034, 10.825, 9.25], [1.755, 1.979, 8.635], [10.861, 10.36, 7.272], [6.424, 11.417, 10.931], [5.26, 8.672, 11.248], [8.697, 0.571, 1.189], [5.287, 5.128, 2.442], [2.265, 9.624, 3.424], [10.581, 2.438, 1.981], [1.576, 7.037, 8.979], [2.906, 4.506, 10.775], [5.266, 8.398, 3.648], [6.172, 5.776, 11.591], [2.501, 2.082, 4.336], [1.329, 0.473, 0.696], [7.543, 9.407, 2.358], [5.745, 5.12, 5.112], [3.761, 2.985, 1.466], [0.812, 5.769, 6.488], [10.511, 7.093, 2.048], [7.957, 3.598, 6.91], [4.701, 10.473, 5.482], [4.063, 0.593, 9.586], [8.575, 2.578, 10.671], [5.16, 11.533, 3.001], [1.244, 5.025, 3.003], [5.239, 2.333, 7.435], [9.485, 5.16, 0.26], [3.013, 6.91, 4.43], [8.327, 8.002, 11.441], [3.385, 4.541, 6.449], [10.379, 6.62, 9.634], [7.22, 9.089, 8.241], [10.384, 7.435, 6.792], [2.584, 9.676, 11.316], [2.276, 9.139, 6.359], [10.627, 0.17, 10.853], [7.234, 6.488, 6.984], [10.17, 5.35, 5.214], [10.967, 9.081, 11.114], [7.446, 0.1, 4.573], [4.596, 6.46, 8.871], [0.666, 6.568, 0.126], [4.079, 0.341, 0.582], [8.71, 0.101, 8.907], [4.893, 7.94, 6.299], [9.894, 10.224, 4.349], [7.533, 6.427, 3.589], [11.573, 2.824, 4.847], [5.745, 2.704, 3.682], [7.484, 3.641, 1.641], [10.752, 3.495, 7.618], [3.59, 6.5, 1.087], [7.351, 8.946, 5.278], [0.073, 2.822, 10.849], [7.515, 5.07, 9.398], [6.361, 11.495, 7.27], [9.637, 1.17, 6.143]], "Si": [[0.986, 1.567, 4.689], [11.224, 6.514, 5.713]]}}, "structure_relaxed_by_dft": {"cubic_cell_side_angstrom": 11.56, "positions_angstrom": {"Hf": [[3.51, 8.794, 4.717], [6.9, 4.263, 3.452], [0.769, 10.522, 11.124], [10.035, 1.867, 0.135], [6.357, 6.992, 5.245], [7.642, 4.278, 11.237], [4.448, 4.555, 0.528], [10.099, 7.075, 0.035], [9.529, 3.086, 5.899], [5.646, 9.579, 7.249], [4.52, 10.508, 10.732], [6.387, 10.116, 3.778]], "La": [[9.119, 5.507, 7.806], [1.447, 3.451, 6.825], [8.606, 10.62, 6.642], [6.645, 1.397, 9.077], [6.074, 1.505, 1.343], [2.796, 0.252, 2.468], [10.559, 4.503, 2.764], [9.445, 0.8, 3.389], [2.652, 2.043, 10.854], [0.391, 10.062, 5.192], [0.526, 4.907, 10.137], [8.509, 10.376, 11.03], [2.853, 11.555, 7.767], [3.139, 7.317, 10.639], [1.456, 7.139, 2.385], [11.424, 8.476, 8.57], [5.473, 1.245, 5.387], [6.04, 7.398, 1.597], [10.89, 0.986, 8.468], [3.458, 4.48, 3.829], [2.9, 6.769, 7.086], [6.612, 7.271, 9.593], [9.214, 8.087, 3.673], [5.609, 4.487, 7.473]], "O": [[4.315, 9.663, 8.711], [5.725, 3.132, 11.055], [1.157, 0.865, 6.145], [0.016, 7.557, 4.496], [8.695, 3.258, 4.042], [0.464, 0.437, 3.65], [1.114, 10.837, 9.229], [1.79, 2.05, 8.57], [10.855, 10.345, 7.272], [6.402, 11.346, 10.858], [5.252, 8.614, 11.207], [8.616, 0.555, 1.187], [5.305, 5.093, 2.418], [2.247, 9.597, 3.4], [10.549, 2.414, 1.947], [1.566, 7.009, 8.975], [2.878, 4.49, 10.739], [5.252, 8.342, 3.662], [6.147, 5.733, 11.53], [2.5, 2.105, 4.309], [1.343, 0.492, 0.667], [7.529, 9.334, 2.386], [5.712, 5.069, 5.092], [3.731, 2.956, 1.476], [0.753, 5.806, 6.535], [10.429, 7.059, 2.043], [7.864, 3.516, 6.876], [4.646, 10.443, 5.494], [4.069, 0.591, 9.549], [8.466, 2.523, 10.614], [5.135, 11.464, 2.994], [1.23, 5.008, 2.99], [5.066, 2.281, 7.397], [9.493, 5.085, 0.204], [2.988, 6.889, 4.398], [8.268, 7.929, 11.4], [3.354, 4.573, 6.393], [10.3, 6.595, 9.55], [7.261, 9.098, 8.301], [10.253, 7.481, 6.698], [2.589, 9.6, 11.295], [2.233, 9.089, 6.344], [10.568, 0.117, 10.839], [7.159, 6.473, 6.961], [10.096, 5.345, 5.187], [10.939, 8.997, 11.052], [7.421, 0.116, 4.553], [4.561, 6.39, 8.848], [0.649, 6.499, 0.132], [4.092, 0.327, 0.571], [8.692, 0.147, 8.862], [4.839, 7.898, 6.28], [9.841, 10.165, 4.343], [7.513, 6.379, 3.596], [11.512, 2.84, 4.816], [5.747, 2.666, 3.626], [7.488, 3.635, 1.624], [10.681, 3.516, 7.596], [3.556, 6.431, 1.152], [7.227, 8.944, 5.367], [11.543, 2.731, 10.665], [7.462, 5.02, 9.332], [6.348, 11.455, 7.229], [9.66, 1.162, 6.093]], "Si": [[0.983, 1.581, 4.662], [11.145, 6.522, 5.685]]}}, "run_times": ["melt and quench on the learned potential PET-MAD-S 1.6 (with VASP's single points, to correct its pressure), 6 runs (97 to 102 atoms): 7,494 to 15,521 s each on 4 vCPUs (AMD EPYC).", "r²SCAN+rVV10 relaxation in VASP, 6 runs (97 to 102 atoms): 461 to 1,648 s each on 16 vCPUs (AMD EPYC, Intel Xeon).", "r²SCAN response to a field in VASP, 4 runs (97 to 102 atoms): 1,958 to 4,751 s each on 16 vCPUs (AMD EPYC, Intel Xeon).", "r²SCAN+rVV10 force constants in VASP, 4 runs (97 to 102 atoms): 927 to 1,208 s each on 16 vCPUs (AMD EPYC, Intel Xeon).", "r²SCAN+rVV10 elastic constants in VASP, 6 runs (97 to 102 atoms): 1,790 to 5,021 s each on 16 vCPUs (AMD EPYC, Intel Xeon).", "HSE06 levels in VASP, 4 runs (97 to 102 atoms): 339 to 633 s each on 16 vCPUs (AMD EPYC, Intel Xeon).", "r²SCAN optical spectrum in VASP, 4 runs (97 to 102 atoms): 994 to 2,278 s each on 16 vCPUs (AMD EPYC, Intel Xeon).", "r²SCAN response to a field in VASP (again, by damped steps, as the Born charges had missed their sum rule) (102 atoms): 2,635 s on 16 vCPUs (Intel Xeon)."]}